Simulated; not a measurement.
{"series": "Ions by the loss of F from ZrHFₙ, in the gas", "what_changes": "the number of F ligands, n", "about": "These values are gathered from the members' own records, and the series may have further members that aren't given here. A pair of members is compared in the methods that have both. The methods disagree on it if two put it in opposite orders, each by more than any stated margin, and it's otherwise too close to tell if one is within that margin. Signs are counted likewise. A percentage is null where the mean size is within the margin. Agreement between methods doesn't show that they're right.", "quantities": [{"quantity": "the threshold at 0 K of dissociative attachment, with the electron on what is lost, in eV", "methods_and_checks": ["A threshold is the least energy that an electron has to bring for the parts at rest, with no barrier or resonance calculated, and a negative one means that the step gives out energy. Single points in PySCF, in a triple-zeta basis with diffuse functions (quadruple zeta for CCSD(T)), on ωB97X-D3(BJ) structures, with a shared spin–orbit shift and, unless the value is vertical, zero-point energy. A member may never have been made. Each ion has the lowest form that any start reached. Other isomers weren't searched for, and may lie lower. Thresholds of attachment aren't checked against measurements."], "members": [{"member": "e⁻ + ZrHF → ZrH + F⁻", "note": "The doublet of ZrH lies too close to its quartet to be sure of its spin.", "ωB97M-V": 3.46, "PBE0-D3(BJ)": 3.38, "r²SCAN-D4": 3.4, "B2GP-PLYP-D3(BJ)": 3.46, "CCSD(T)": 3.53}, {"member": "e⁻ + ZrHF2 → ZrHF + F⁻", "ωB97M-V": 3.6, "PBE0-D3(BJ)": 3.54, "r²SCAN-D4": 3.6, "B2GP-PLYP-D3(BJ)": 3.62, "CCSD(T)": 3.67}, {"member": "e⁻ + ZrHF3 → ZrHF2 + F⁻", "ωB97M-V": 3.49, "PBE0-D3(BJ)": 3.48, "r²SCAN-D4": 3.55, "B2GP-PLYP-D3(BJ)": 3.48, "CCSD(T)": 3.53}], "agreement": {"margin": 0.05, "all methods": {"on_each_member's_sign": {"agree": 3, "disagree": 0}, "on_each_pair's_order": {"agree": 1, "disagree": 0, "too_close_to_tell": 2}}, "PBE0-D3(BJ) against ωB97M-V": {"on_each_member's_sign": {"agree": 3, "disagree": 0}, "on_each_pair's_order": {"agree": 2, "disagree": 0, "too_close_to_tell": 1}, "mean_difference": -0.05, "mean_absolute_difference_as_percent_of_the_mean_size": 1.4, "mean_absolute_difference_in_changes_between_members_as_percent_of_their_mean_size": 50.0}, "r²SCAN-D4 against ωB97M-V": {"on_each_member's_sign": {"agree": 3, "disagree": 0}, "on_each_pair's_order": {"agree": 1, "disagree": 0, "too_close_to_tell": 2}, "mean_difference": 0.0, "mean_absolute_difference_as_percent_of_the_mean_size": 1.1, "mean_absolute_difference_in_changes_between_members_as_percent_of_their_mean_size": 85.7}, "B2GP-PLYP-D3(BJ) against ωB97M-V": {"on_each_member's_sign": {"agree": 3, "disagree": 0}, "on_each_pair's_order": {"agree": 2, "disagree": 0, "too_close_to_tell": 1}, "mean_difference": 0.00333, "mean_absolute_difference_as_percent_of_the_mean_size": 0.3, "mean_absolute_difference_in_changes_between_members_as_percent_of_their_mean_size": 21.4}, "CCSD(T) against ωB97M-V": {"on_each_member's_sign": {"agree": 3, "disagree": 0}, "on_each_pair's_order": {"agree": 2, "disagree": 0, "too_close_to_tell": 1}, "mean_difference": 0.06, "mean_absolute_difference_as_percent_of_the_mean_size": 1.7, "mean_absolute_difference_in_changes_between_members_as_percent_of_their_mean_size": 21.4}}}, {"quantity": "the threshold at 0 K of dissociative ionisation, in eV", "methods_and_checks": ["A threshold is the least energy that an electron has to bring for the parts at rest, with no barrier or resonance calculated, and a negative one means that the step gives out energy. Single points in PySCF, in a triple-zeta basis with diffuse functions (quadruple zeta for CCSD(T)), on ωB97X-D3(BJ) structures, with a shared spin–orbit shift and, unless the value is vertical, zero-point energy. A member may never have been made. Each ion has the lowest form that any start reached. Other isomers weren't searched for, and may lie lower. The check that follows covers only the members that are marked as within it. On 16 measured thresholds of dissociative ionisation (of halomethanes, three hydrides and three carbonyls), ωB97M-V is off by a mean of 0.25 eV (2.1%), which passes the limit of 3% that was set beforehand, as do its trends."], "members": [{"member": "e⁻ + ZrHF → ZrH⁺ + F + 2 e⁻", "ωB97M-V": 13.22, "PBE0-D3(BJ)": 13.25, "r²SCAN-D4": 13.49, "B2GP-PLYP-D3(BJ)": 13.33, "CCSD(T)": 13.43}, {"member": "e⁻ + ZrHF2 → ZrHF⁺ + F + 2 e⁻", "ωB97M-V": 13.88, "PBE0-D3(BJ)": 13.84, "r²SCAN-D4": 14.02, "B2GP-PLYP-D3(BJ)": 13.99, "CCSD(T)": 14.06}, {"member": "e⁻ + ZrHF3 → ZrHF2⁺ + F + 2 e⁻", "ωB97M-V": 14.52, "PBE0-D3(BJ)": 14.41, "r²SCAN-D4": 14.51, "B2GP-PLYP-D3(BJ)": 14.56, "CCSD(T)": 14.6}], "agreement": {"margin": 0.05, "all methods": {"on_each_member's_sign": {"agree": 3, "disagree": 0}, "on_each_pair's_order": {"agree": 3, "disagree": 0}}, "PBE0-D3(BJ) against ωB97M-V": {"on_each_member's_sign": {"agree": 3, "disagree": 0}, "on_each_pair's_order": {"agree": 3, "disagree": 0}, "mean_difference": -0.04, "mean_absolute_difference_as_percent_of_the_mean_size": 0.4, "mean_absolute_difference_in_changes_between_members_as_percent_of_their_mean_size": 10.8}, "r²SCAN-D4 against ωB97M-V": {"on_each_member's_sign": {"agree": 3, "disagree": 0}, "on_each_pair's_order": {"agree": 3, "disagree": 0}, "mean_difference": 0.133, "mean_absolute_difference_as_percent_of_the_mean_size": 1.0, "mean_absolute_difference_in_changes_between_members_as_percent_of_their_mean_size": 21.5}, "B2GP-PLYP-D3(BJ) against ωB97M-V": {"on_each_member's_sign": {"agree": 3, "disagree": 0}, "on_each_pair's_order": {"agree": 3, "disagree": 0}, "mean_difference": 0.0867, "mean_absolute_difference_as_percent_of_the_mean_size": 0.6, "mean_absolute_difference_in_changes_between_members_as_percent_of_their_mean_size": 5.4}, "CCSD(T) against ωB97M-V": {"on_each_member's_sign": {"agree": 3, "disagree": 0}, "on_each_pair's_order": {"agree": 3, "disagree": 0}, "mean_difference": 0.157, "mean_absolute_difference_as_percent_of_the_mean_size": 1.1, "mean_absolute_difference_in_changes_between_members_as_percent_of_their_mean_size": 10.0}}}, {"quantity": "the threshold at 0 K of dissociative attachment, with the electron on what remains, in eV", "methods_and_checks": ["A threshold is the least energy that an electron has to bring for the parts at rest, with no barrier or resonance calculated, and a negative one means that the step gives out energy. Single points in PySCF, in a triple-zeta basis with diffuse functions (quadruple zeta for CCSD(T)), on ωB97X-D3(BJ) structures, with a shared spin–orbit shift and, unless the value is vertical, zero-point energy. A member may never have been made. Each ion has the lowest form that any start reached. Other isomers weren't searched for, and may lie lower. Thresholds of attachment aren't checked against measurements."], "members": [{"member": "e⁻ + ZrHF → ZrH⁻ + F", "note": "In the reference determinant of B2GP-PLYP-D3(BJ), ZrH⁻ is a mixture of spins (⟨S²⟩ is 2.27, against 2.00 for a pure triplet), which makes B2GP-PLYP-D3(BJ) less sure.", "ωB97M-V": 6.04, "PBE0-D3(BJ)": 5.98, "r²SCAN-D4": 6.08, "B2GP-PLYP-D3(BJ)": 6.13, "CCSD(T)": 5.93}, {"member": "e⁻ + ZrHF2 → ZrHF⁻ + F", "note": "In the reference determinant of CCSD(T), ZrHF⁻ is a mixture of spins (⟨S²⟩ is 0.93, against 0.75 for a pure doublet), which makes CCSD(T) and B2GP-PLYP-D3(BJ) less sure.", "ωB97M-V": 6.1, "PBE0-D3(BJ)": 6.02, "r²SCAN-D4": 6.14, "B2GP-PLYP-D3(BJ)": 6.23, "CCSD(T)": 6.03}, {"member": "e⁻ + ZrHF3 → ZrHF2⁻ + F", "ωB97M-V": 6.01, "PBE0-D3(BJ)": 5.9, "r²SCAN-D4": 5.98, "B2GP-PLYP-D3(BJ)": 6.02, "CCSD(T)": 5.95}], "agreement": {"margin": 0.05, "all methods": {"on_each_member's_sign": {"agree": 3, "disagree": 0}, "on_each_pair's_order": {"agree": 1, "disagree": 0, "too_close_to_tell": 2}}, "PBE0-D3(BJ) against ωB97M-V": {"on_each_member's_sign": {"agree": 3, "disagree": 0}, "on_each_pair's_order": {"agree": 1, "disagree": 0, "too_close_to_tell": 2}, "mean_difference": -0.0833, "mean_absolute_difference_as_percent_of_the_mean_size": 1.4, "mean_absolute_difference_in_changes_between_members_as_percent_of_their_mean_size": 55.6}, "r²SCAN-D4 against ωB97M-V": {"on_each_member's_sign": {"agree": 3, "disagree": 0}, "on_each_pair's_order": {"agree": 2, "disagree": 0, "too_close_to_tell": 1}, "mean_difference": 0.0167, "mean_absolute_difference_as_percent_of_the_mean_size": 0.6, "mean_absolute_difference_in_changes_between_members_as_percent_of_their_mean_size": 77.8}, "B2GP-PLYP-D3(BJ) against ωB97M-V": {"on_each_member's_sign": {"agree": 3, "disagree": 0}, "on_each_pair's_order": {"agree": 2, "disagree": 0, "too_close_to_tell": 1}, "mean_difference": 0.0767, "mean_absolute_difference_as_percent_of_the_mean_size": 1.3, "mean_absolute_difference_in_changes_between_members_as_percent_of_their_mean_size": 133.3}, "CCSD(T) against ωB97M-V": {"on_each_member's_sign": {"agree": 3, "disagree": 0}, "on_each_pair's_order": {"agree": 2, "disagree": 0, "too_close_to_tell": 1}, "mean_difference": -0.08, "mean_absolute_difference_as_percent_of_the_mean_size": 1.3, "mean_absolute_difference_in_changes_between_members_as_percent_of_their_mean_size": 55.6}}}]}